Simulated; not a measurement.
{"material": "amorphous Be₀.₈Ti₀.₂O₁.₂ on 4H-SiC", "family": "amorphous insulators on GaN and silicon carbide", "design": {"channel": "4H-SiC", "host": "Be", "guest": "Ti", "share": 0.2, "nitrogen": 0}, "what": "one cell of amorphous Be₀.₈Ti₀.₂O₁.₂", "formula": "Be48Ti12O72", "method": "Quenched from the melt with the learned potential PET-MAD, which also gave the vibrations, and relaxed with its cell in r²SCAN (our DFT code). The gap with vibrations is from one snapshot, so its difference from the gap at rest is noisy. A gap is at Γ. It passes over one filled level for every 20 anions, and up to as many empty ones that are spread over fewer than ten atoms. The optical permittivity is from r²SCAN in VASP.", "check_against_measurements": {"summary": "Barriers for holes were compared with 18 photoemission values from three groups, mostly of simple oxides on GaN. A change of insulator within one group's values was 0.63 eV off, against 1.03 eV for predicting no change, but among the metal oxides alone it was hardly better than predicting no change. Barriers for electrons failed the same check (1.6 eV off, no better than no change), and oxynitrides, the interface's own dipole and the other properties are unchecked.", "properties": {"barrier for holes": {"bar": "missed, with an error in a change of 0.63 eV, where 0.5 was allowed and predicting no change gives 1.03", "least_change_taken_as_resolved": "0.65 eV"}}, "failed": {"barrier for electrons": "an error in a change of 1.63 eV, against a bar of 0.50 and 1.60 for predicting no change"}}, "known_limit": "Against 12 measured cases on GaN and SiC, ten of this method's conduction edges were within about 0.8 eV, as often high as low. MgO's was about 3 eV too low, and that of an oxide of Al and Ti 1.5 eV too high. So a change in the barrier for electrons between insulators was no better than predicting none.", "caveats": ["By our own rule, a cell is partly crystallised if its cations' strongest Bragg peak is over half a perfect crystal's. Glassy ones have 0.15 to 0.4 of it, and some lie between.", "The hybrid's gaps of these glasses can miss those of real films by about 2 eV either way. Silica's is 9.9 eV against a measured 8.9 (Afanas'ev and Stesmans, 2000), and MgO's barriers on GaN are 2.3 eV for holes and 0.1 for electrons, against a measured 1.2 and 2.8 (Supardan and colleagues, 2019)."], "quench_ps": 15.3, "partly_crystallised": false, "density_g_cm3": 2.59, "optical_permittivity_zz": 3.186, "gap_ev": {"r2scan": 3.702, "hse06": 4.993, "dielectric_dependent_pbe0": 6.437, "dielectric_dependent_pbe0_with_vibrations": 6.436}, "cations": {"Be": {"anions_around": 3.5, "median_bond_angstrom": 1.586}, "Ti": {"anions_around": 4.75, "median_bond_angstrom": 1.852}}, "largest_force_left_ev_angstrom": 0.032, "structure_from_learned_potential": {"lattice_angstrom": [[11.176, 0.0, 0.0], [0.0, 11.176, 0.0], [0.0, 0.0, 11.176]], "sites_fractional": [["Be", 0.9822, 0.2221, 0.7119], ["Be", 0.2198, 0.548, 0.1072], ["O", 0.0388, 0.3317, 0.0271], ["O", 0.9023, 0.8659, 0.4129], ["O", 0.8286, 0.7692, 0.7232], ["O", 0.5667, 0.6779, 0.4477], ["Ti", 0.3849, 0.1604, 0.9386], ["Be", 0.7084, 0.5424, 0.6282], ["Be", 0.9413, 0.6898, 0.7246], ["O", 0.226, 0.7485, 0.9096], ["O", 0.5348, 0.969, 0.7677], ["Be", 0.9265, 0.5886, 0.4993], ["O", 0.7096, 0.9452, 0.5659], ["Be", 0.3452, 0.7192, 0.9837], ["O", 0.3192, 0.2902, 0.4272], ["O", 0.9017, 0.2301, 0.6023], ["Be", 0.2561, 0.4166, 0.4278], ["O", 0.2329, 0.9869, 0.1571], ["Be", 0.0283, 0.1554, 0.3019], ["O", 0.3898, 0.1169, 0.6028], ["O", 0.2757, 0.1896, 0.0521], ["O", 0.9548, 0.4512, 0.5126], ["O", 0.1628, 0.0544, 0.632], ["Be", 0.927, 0.9999, 0.3694], ["O", 0.457, 0.7636, 0.8897], ["O", 0.0552, 0.0788, 0.0251], ["O", 0.8242, 0.2782, 0.8707], ["Be", 0.007, 0.388, 0.4051], ["Be", 0.5472, 0.3596, 0.9646], ["O", 0.6958, 0.7891, 0.9066], ["Ti", 0.7136, 0.2995, 0.7545], ["Ti", 0.8524, 0.8592, 0.5813], ["Be", 0.7195, 0.7195, 0.7928], ["O", 0.4241, 0.2958, 0.2111], ["O", 0.1314, 0.4424, 0.3683], ["Be", 0.5796, 0.7471, 0.9591], ["Ti", 0.5803, 0.3551, 0.2186], ["Be", 0.9062, 0.3756, 0.6154], ["Be", 0.3285, 0.9306, 0.0774], ["Ti", 0.6804, 0.1203, 0.0637], ["O", 0.1316, 0.1985, 0.22], ["O", 0.4057, 0.3481, 0.968], ["Be", 0.0579, 0.0111, 0.7127], ["Be", 0.0166, 0.0061, 0.9105], ["O", 0.7794, 0.4189, 0.6639], ["Be", 0.7685, 0.8956, 0.9665], ["Be", 0.7036, 0.6652, 0.4249], ["Be", 0.4312, 0.9085, 0.8477], ["O", 0.9582, 0.041, 0.2425], ["Be", 0.6396, 0.0491, 0.8091], ["O", 0.5544, 0.864, 0.3157], ["Be", 0.2866, 0.0579, 0.6991], ["O", 0.5783, 0.0573, 0.1775], ["O", 0.3678, 0.0872, 0.3161], ["Be", 0.3553, 0.4734, 0.9147], ["O", 0.4349, 0.5355, 0.8181], ["O", 0.2231, 0.4048, 0.1171], ["O", 0.0006, 0.1246, 0.8109], ["O", 0.8511, 0.145, 0.0642], ["O", 0.5958, 0.4236, 0.3617], ["O", 0.7437, 0.8867, 0.1168], ["Be", 0.1328, 0.0319, 0.4997], ["O", 0.3496, 0.7753, 0.3746], ["Be", 0.9207, 0.1783, 0.4772], ["Be", 0.4849, 0.7954, 0.4316], ["Be", 0.3141, 0.6002, 0.5978], ["Be", 0.1154, 0.6643, 0.9244], ["Be", 0.8113, 0.2175, 0.3112], ["O", 0.8105, 0.1077, 0.4062], ["O", 0.2181, 0.4366, 0.8737], ["Ti", 0.1689, 0.4196, 0.7201], ["Be", 0.2129, 0.8567, 0.8269], ["O", 0.4554, 0.5817, 0.2489], ["O", 0.6564, 0.609, 0.7471], ["O", 0.6963, 0.0229, 0.9323], ["O", 0.2606, 0.3239, 0.6389], ["O", 0.3408, 0.5225, 0.4809], ["Ti", 0.9503, 0.219, 0.9516], ["Be", 0.131, 0.4372, 0.9866], ["O", 0.3574, 0.7988, 0.1067], ["O", 0.9375, 0.2743, 0.3493], ["O", 0.0887, 0.9178, 0.822], ["Ti", 0.5069, 0.5233, 0.4594], ["Be", 0.253, 0.008, 0.2896], ["Be", 0.0991, 0.5725, 0.3227], ["Ti", 0.5178, 0.0255, 0.3177], ["O", 0.7813, 0.6159, 0.5223], ["O", 0.5769, 0.4482, 0.0838], ["O", 0.452, 0.8884, 0.5412], ["Ti", 0.661, 0.7871, 0.1995], ["Be", 0.1258, 0.6871, 0.6019], ["O", 0.3177, 0.9091, 0.7491], ["O", 0.7087, 0.2495, 0.2209], ["Be", 0.4362, 0.6669, 0.785], ["O", 0.0276, 0.0946, 0.4382], ["Be", 0.3575, 0.2282, 0.3137], ["O", 0.9849, 0.6371, 0.3668], ["O", 0.3052, 0.1434, 0.8106], ["Be", 0.3353, 0.3203, 0.0927], ["Ti", 0.5219, 0.0204, 0.6082], ["O", 0.1112, 0.5699, 0.0203], ["O", 0.5759, 0.2162, 0.9925], ["O", 0.9083, 0.9152, 0.9419], ["Be", 0.1733, 0.1064, 0.1115], ["O", 0.5833, 0.0925, 0.4527], ["Be", 0.3286, 0.2385, 0.5568], ["O", 0.6491, 0.1502, 0.7127], ["Be", 0.3425, 0.8188, 0.6345], ["Be", 0.5574, 0.5032, 0.7582], ["O", 0.0189, 0.3563, 0.732], ["O", 0.2151, 0.785, 0.5662], ["Be", 0.4964, 0.5701, 0.1094], ["Ti", 0.342, 0.6932, 0.2347], ["O", 0.1963, 0.6218, 0.2325], ["O", 0.1874, 0.5715, 0.65], ["O", 0.9499, 0.9616, 0.6375], ["O", 0.0066, 0.696, 0.8431], ["O", 0.1993, 0.9562, 0.4038], ["O", 0.6023, 0.3848, 0.8325], ["O", 0.3574, 0.5821, 0.0382], ["O", 0.3967, 0.6927, 0.6584], ["Be", 0.1252, 0.3107, 0.142], ["Be", 0.9785, 0.8294, 0.8635], ["O", 0.582, 0.6919, 0.0877], ["Be", 0.8988, 0.7422, 0.3475], ["Be", 0.9468, 0.0521, 0.1117], ["O", 0.5641, 0.4804, 0.6012], ["O", 0.3964, 0.9883, 0.9679], ["Be", 0.7133, 0.0517, 0.48], ["O", 0.7635, 0.7103, 0.305], ["Be", 0.2467, 0.8381, 0.4455], ["O", 0.9895, 0.6845, 0.597]]}, "structure_after_r2scan": {"lattice_angstrom": [[11.289, -0.175, -0.097], [-0.175, 11.069, -0.05], [-0.097, -0.05, 11.082]], "sites_fractional": [["Be", 0.9764, 0.2193, 0.7082], ["Be", 0.2238, 0.547, 0.1105], ["O", 0.0427, 0.3307, 0.0296], ["O", 0.9029, 0.8569, 0.4094], ["O", 0.8475, 0.7798, 0.7432], ["O", 0.5683, 0.6821, 0.4545], ["Ti", 0.3849, 0.1628, 0.941], ["Be", 0.7121, 0.5428, 0.6293], ["Be", 0.9471, 0.6846, 0.7312], ["O", 0.2241, 0.7539, 0.9151], ["O", 0.5273, 0.9763, 0.7711], ["Be", 0.9261, 0.5866, 0.4981], ["O", 0.7177, 0.9334, 0.562], ["Be", 0.3446, 0.7236, 0.9864], ["O", 0.3175, 0.2895, 0.4238], ["O", 0.8998, 0.2248, 0.5941], ["Be", 0.2533, 0.4146, 0.426], ["O", 0.2295, 0.9842, 0.1548], ["Be", 0.0287, 0.144, 0.2931], ["O", 0.3861, 0.1227, 0.603], ["O", 0.2789, 0.1893, 0.0553], ["O", 0.9475, 0.4483, 0.5066], ["O", 0.1609, 0.056, 0.6299], ["Be", 0.9267, 0.9891, 0.3594], ["O", 0.4532, 0.769, 0.8905], ["O", 0.0571, 0.0802, 0.02], ["O", 0.8227, 0.2776, 0.8749], ["Be", 0.0034, 0.3845, 0.4011], ["Be", 0.5477, 0.3639, 0.9662], ["O", 0.6927, 0.7954, 0.9058], ["Ti", 0.712, 0.3028, 0.7594], ["Ti", 0.8555, 0.8517, 0.578], ["Be", 0.7289, 0.7245, 0.7967], ["O", 0.4308, 0.2969, 0.2128], ["O", 0.1284, 0.4405, 0.3691], ["Be", 0.5764, 0.7531, 0.9569], ["Ti", 0.585, 0.3608, 0.2198], ["Be", 0.9014, 0.371, 0.6097], ["Be", 0.3258, 0.9321, 0.0776], ["Ti", 0.6827, 0.1299, 0.0655], ["O", 0.1346, 0.1948, 0.2209], ["O", 0.4072, 0.3515, 0.9696], ["Be", 0.0564, 0.0099, 0.7082], ["Be", 0.0175, 0.0056, 0.9053], ["O", 0.7793, 0.4164, 0.6616], ["Be", 0.7655, 0.9013, 0.9724], ["Be", 0.7023, 0.6657, 0.4267], ["Be", 0.425, 0.9127, 0.849], ["O", 0.9626, 0.0247, 0.2316], ["Be", 0.6371, 0.0508, 0.8122], ["O", 0.558, 0.865, 0.3192], ["Be", 0.2824, 0.0584, 0.7], ["O", 0.584, 0.0563, 0.1762], ["O", 0.3738, 0.0854, 0.3127], ["Be", 0.3575, 0.4759, 0.9156], ["O", 0.4405, 0.5388, 0.82], ["O", 0.2295, 0.4039, 0.1218], ["O", 0.9946, 0.1233, 0.8081], ["O", 0.8547, 0.142, 0.0687], ["O", 0.6005, 0.4316, 0.3646], ["O", 0.7445, 0.8859, 0.1217], ["Be", 0.1296, 0.0302, 0.4961], ["O", 0.3532, 0.7804, 0.3783], ["Be", 0.921, 0.1709, 0.4687], ["Be", 0.488, 0.7998, 0.4383], ["Be", 0.3115, 0.6009, 0.5945], ["Be", 0.1136, 0.668, 0.9346], ["Be", 0.8117, 0.2124, 0.3053], ["O", 0.8093, 0.0963, 0.3947], ["O", 0.2199, 0.4359, 0.8732], ["Ti", 0.1646, 0.4184, 0.7189], ["Be", 0.2045, 0.8582, 0.8278], ["O", 0.459, 0.5863, 0.2511], ["O", 0.6684, 0.611, 0.7479], ["O", 0.6968, 0.0271, 0.9346], ["O", 0.251, 0.324, 0.6332], ["O", 0.3403, 0.5225, 0.479], ["Ti", 0.9502, 0.2157, 0.9546], ["Be", 0.1337, 0.4358, 0.9855], ["O", 0.3611, 0.8032, 0.1112], ["O", 0.9374, 0.2681, 0.3425], ["O", 0.0797, 0.9149, 0.8169], ["Ti", 0.5054, 0.5252, 0.4608], ["Be", 0.2535, 0.0087, 0.2878], ["Be", 0.0996, 0.5715, 0.3224], ["Ti", 0.5222, 0.0263, 0.3166], ["O", 0.7838, 0.6226, 0.5256], ["O", 0.5779, 0.4547, 0.0857], ["O", 0.4514, 0.8934, 0.5462], ["Ti", 0.6598, 0.7858, 0.2023], ["Be", 0.1253, 0.6848, 0.6006], ["O", 0.3105, 0.9112, 0.75], ["O", 0.7106, 0.2541, 0.2179], ["Be", 0.432, 0.6701, 0.7864], ["O", 0.0259, 0.0889, 0.4315], ["Be", 0.3611, 0.2272, 0.312], ["O", 0.9849, 0.6328, 0.3639], ["O", 0.303, 0.1467, 0.8115], ["Be", 0.3387, 0.3219, 0.0944], ["Ti", 0.5171, 0.0335, 0.6113], ["O", 0.1151, 0.5671, 0.0246], ["O", 0.5751, 0.2204, 0.9926], ["O", 0.908, 0.9189, 0.9555], ["Be", 0.1727, 0.1046, 0.1098], ["O", 0.5896, 0.0908, 0.4577], ["Be", 0.322, 0.2399, 0.5546], ["O", 0.6486, 0.1501, 0.7118], ["Be", 0.3405, 0.8215, 0.6355], ["Be", 0.5621, 0.5086, 0.7605], ["O", 0.0146, 0.3556, 0.7304], ["O", 0.2141, 0.7836, 0.5628], ["Be", 0.496, 0.5737, 0.1101], ["Ti", 0.3465, 0.6962, 0.238], ["O", 0.201, 0.6214, 0.2371], ["O", 0.1866, 0.5699, 0.6469], ["O", 0.9511, 0.9635, 0.6265], ["O", 0.0042, 0.6913, 0.855], ["O", 0.2009, 0.9581, 0.4029], ["O", 0.6036, 0.3895, 0.8351], ["O", 0.3576, 0.5848, 0.0391], ["O", 0.3935, 0.6953, 0.6591], ["Be", 0.1296, 0.3096, 0.1459], ["Be", 0.9547, 0.8245, 0.8589], ["O", 0.5793, 0.6955, 0.0843], ["Be", 0.8968, 0.7333, 0.3417], ["Be", 0.9447, 0.0286, 0.0966], ["O", 0.5643, 0.4826, 0.6031], ["O", 0.3934, 0.9911, 0.9698], ["Be", 0.7179, 0.0435, 0.4797], ["O", 0.7599, 0.7011, 0.3032], ["Be", 0.248, 0.8401, 0.4439], ["O", 0.9902, 0.6808, 0.6016]]}, "run_times": ["r²SCAN and HSE06 on the channel's crystal in our DFT code (8 atoms): 8 s on 16 vCPUs (Intel Xeon).", "melt, quench and vibrations of the glass with PET-MAD, 6 runs (132 atoms): 2,782 to 10,249 s each on 4 vCPUs (AMD EPYC).", "r²SCAN relaxation of the glass in our DFT code, 6 runs (132 atoms): 163 to 365 s each on 16 vCPUs (AMD EPYC, Intel Xeon).", "levels of the glass in our DFT code, once with HSE06 and twice with dielectric-dependent PBE0, 6 runs (132 atoms): 193 to 381 s each on 16 vCPUs (AMD EPYC).", "melt and quench of the insulator on the channel with PET-MAD, 10 runs (301 atoms): 972 to 2,276 s each on 16 vCPUs (AMD EPYC).", "r²SCAN relaxation of the stack in our DFT code, 10 runs (397 atoms): 148 to 316 s each on 16 vCPUs (AMD EPYC, Intel Xeon)."]}